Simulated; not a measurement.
{"reaction": "TaCl4(NEt2) → TaCl3(NEt2) + Cl", "what": "Loss of Cl from tetrachloro(diethylamido)tantalum as a radical, in the gas", "ligands": {"NEt2": "diethylamido"}, "about": "Each species is calculated as one uncharged molecule in vacuum, in its lowest form found, whatever its form in a real solid, liquid or vapour. Molecules are chosen to fill series, and some have never been made.", "series": ["Loss of Cl from TaCl4Z as a radical, in the gas"], "method": {"program": "The DFT code, in Gaussian basis sets, with all electrons and scalar relativity (X2C).", "structures": "Shapes, conformers and spins were searched with the learned potential OrbMol-v2. The lowest few of each spin were then relaxed in PBE0-D3(BJ), which also gave the harmonic vibrations. That used x2c-TZVPPall on C and H, and the energies' basis on other atoms.", "energies": "Single points on those structures, each with a search for lower electronic states, in x2c-TZVPPall (quadruple zeta from K on) with added diffuse functions, and with no counterpoise correction. Open shells are unrestricted, and so is a singlet where that lowers it. Each species has the spin that is lowest in ωB97M-V, which is the main method. ωB97M(2) is a double hybrid. Its second-order term can fail badly for a partly filled d shell, above all in the first row.", "CCSD(T)": "On restricted Hartree–Fock orbitals, in x2c-TZVPPall, plus MP2's change on going to x2c-QZVPPall with added diffuse functions. Hf to Hg instead have cc-pwCVTZ-PP and cc-pwCVQZ-PP, with core potentials. The valence is correlated, with any shells just under it, and the rest is frozen. It isn't extrapolated to a complete basis.", "thermal_terms": "An ideal gas at 1 bar, of rigid rotors with PBE0-D3(BJ)'s unscaled harmonic vibrations. The entropy of modes under about 100 cm⁻¹ is damped by Grimme's formula. Only one conformer counts, so entropies and free energies of floppy molecules are rough. All the methods share these terms, and the spin–orbit shift.", "charges_and_bond_orders": "Intrinsic charges and spin populations come from the DFT code's own form of intrinsic atomic orbitals, and bond orders are Wiberg–Mayer indices in similar orbitals.", "spin_orbit_coupling": "Its shift is that of self-consistent two-component PBE0, in a triple-zeta basis with spin–orbit core potentials on heavy atoms. A light degenerate radical has its first-order lowering instead, and a free F, Cl or Br atom has its hydride's shift plus that lowering (an atom's from the DFT code's built-in PBE atom)."}, "check_against_measurements": "On 30 measured transition metals' bond enthalpies (nearly all to F, Cl or methyl, and none of them to Zr or Hf), ωB97M-V is off by a mean of 18 kJ/mol (4.8%), and passes the marks that were set beforehand. Its changes between like molecules are 23% off, and 47 of the 49 clear ones have the right sign. The other methods' mean errors are PBE0-D3(BJ) 3.7%, r²SCAN-D4 6.2%, ωB97M(2) 5.3%, CCSD(T) 3.8% on 25. CCSD(T)'s leaves out 1 case with a free Cu atom or opposed spins, withheld by a rule made after this check showed that such values can be far off.", "check_of_the_search": "Of 139 random reactions that were searched again, with 2.5 times the effort and other random starts, 0 of 263 species and 2 of 32 saddles came out over 4 kJ/mol lower. The largest fall in a barrier was 41 kJ/mol (13%). The reaction enthalpies moved by a mean of 0.1 kJ/mol (0.04%). That leaves out 1 whose repeat hadn't ended.", "products_less_reactants": {"enthalpy_at_298_K_kJ_per_mol": {"ωB97M-V": 358.9, "PBE0-D3(BJ)": 364.1, "r²SCAN-D4": 374.8, "ωB97M(2)": 367.8, "CCSD(T)": 362.9}, "agreement": "The 5 values agree on its sign. They span 16 kJ/mol, or 4% of ωB97M-V's.", "its_parts_kJ_per_mol": {"ωB97M-V electronic energy": 367.9, "spin–orbit shift": -5.1, "PBE0-D3(BJ) zero-point energy": -6.0, "heating to 298 K": 2.1}, "PBE0-D3(BJ)_entropy_at_298_K_J_per_mol_K": 148, "ωB97M-V_Gibbs_energy_at_1_bar_kJ_per_mol": {"298 K": 315, "500 K": 285, "700 K": 255}, "D3(BJ)_dispersion's_part_of_PBE0's_value_kJ_per_mol": 12.1}, "the_broken_bond_in_PBE0-D3(BJ)": {"ligand": "Cl", "distances_Å": {"Ta–Cl": 2.338}, "bond_order": 0.87, "relaxed_force_constant_N_per_m": 192, "ligand's_intrinsic_charge_e": -0.36, "ligand's_Bader_charge_e": -0.59, "electronic_energy_to_part_the_unrelaxed_fragments_kJ_per_mol": 471, "their_relaxation_afterwards_kJ_per_mol": {"the rest": -99, "the ligand": 0}}, "ceilings_on_the_rate": {"method": "A rough ceiling, as no path was searched: the equilibrium constant, times the rate at which the two products would rejoin if every collision of hard spheres 5 Å across did so, and at most kT/h. A barrier to rejoining, a change of spin or the need to line up makes the real rate lower, perhaps by powers of ten. It's the forward rate alone, in the high-pressure limit, so a small molecule at a reactor's pressure can be far slower, and a surface far faster. The rates aren't checked against measurements, and an error of 10 kJ/mol changes one 8-fold at 300 °C. The methods share their entropies, whose error can be tenfold too, and isn't in the spread.", "200 °C": {"log10_of_the_rate_per_s": {"ωB97M-V": -22.1, "PBE0-D3(BJ)": -22.6, "r²SCAN-D4": -23.8, "ωB97M(2)": -23.0, "CCSD(T)": -22.5}, "spread_across_methods_in_powers_of_ten": 1.8, "in_ωB97M-V": {"set_by": "the products' parting", "ΔH_kJ_per_mol": 359, "log10_of_the_prefactor_of_exp(−ΔH/RT)_per_s": 17.5}}, "300 °C": {"log10_of_the_rate_per_s": {"ωB97M-V": -15.2, "PBE0-D3(BJ)": -15.7, "r²SCAN-D4": -16.6, "ωB97M(2)": -16.0, "CCSD(T)": -15.5}, "spread_across_methods_in_powers_of_ten": 1.4, "in_ωB97M-V": {"set_by": "the products' parting", "ΔH_kJ_per_mol": 359, "log10_of_the_prefactor_of_exp(−ΔH/RT)_per_s": 17.5}}, "400 °C": {"log10_of_the_rate_per_s": {"ωB97M-V": -10.4, "PBE0-D3(BJ)": -10.8, "r²SCAN-D4": -11.6, "ωB97M(2)": -11.0, "CCSD(T)": -10.7}, "spread_across_methods_in_powers_of_ten": 1.2, "in_ωB97M-V": {"set_by": "the products' parting", "ΔH_kJ_per_mol": 358, "log10_of_the_prefactor_of_exp(−ΔH/RT)_per_s": 17.5}}}, "species": [{"species": "TaCl4(NEt2)", "name": "tetrachloro(diethylamido)tantalum", "formula": "C4H10Cl4NTa", "spin": "singlet", "starts_relaxed": {"by the learned potential": 36, "by DFT, until clearly higher": 4}, "in_PBE0-D3(BJ)": {"bonds_to_the_centre": [{"ligand": "Cl", "count": 2, "distances_Å": {"Ta–Cl": 2.338}, "bond_order": 0.87, "relaxed_force_constant_N_per_m": 192, "ligand's_intrinsic_charge_e": -0.36}, {"ligand": "Cl", "count": 2, "distances_Å": {"Ta–Cl": 2.31}, "bond_order": 0.95, "relaxed_force_constant_N_per_m": 201, "ligand's_intrinsic_charge_e": -0.32}, {"ligand": "NEt2", "count": 1, "distances_Å": {"Ta–N": 1.896}, "bond_order": 1.26, "relaxed_force_constant_N_per_m": 452, "ligand's_intrinsic_charge_e": -0.01}], "angles_degrees": {"Cl–Ta–Cl": [87, 88, 141, 166], "Cl–Ta–N": [97, 109]}, "centre's_charge_e": {"intrinsic": 1.37, "Bader": 2.62}, "dipole_moment_D": 4.98, "highest_filled_level_eV": -7.91, "orbital_gap_eV": 5.02, "zero_point_energy_kJ_per_mol": 380.0, "entropy_at_298_K_J_per_mol_K": 521, "strongest_harmonic_infrared_bands_[cm⁻¹,km/mol]": [[354, 154], [383, 143], [934, 57], [1031, 67], [3143, 55]], "atoms_Å": "Ta 0.000 0.000 0.000; Cl -0.223 -1.907 1.335; Cl 0.218 1.511 -1.771; Cl -2.173 -0.341 -0.706; Cl 2.160 -0.693 -0.434; C -0.033 3.752 1.260; C -0.831 2.468 1.362; N 0.015 1.274 1.404; C 0.875 1.108 2.579; C 0.089 0.888 3.856; H 0.582 3.923 2.145; H -0.715 4.598 1.163; H 0.614 3.731 0.382; H -1.497 2.380 0.502; H -1.472 2.469 2.248; H 1.525 1.984 2.658; H 1.530 0.254 2.399; H -0.566 0.022 3.758; H 0.779 0.704 4.680; H -0.516 1.757 4.118"}}, {"species": "TaCl3(NEt2)", "name": "trichloro(diethylamido)tantalum", "formula": "C4H10Cl3NTa", "spin": "doublet", "⟨S²⟩_in_ωB97M-V": 0.753, "starts_relaxed": {"by the learned potential": 32, "by DFT, until clearly higher": 3}, "in_PBE0-D3(BJ)": {"bonds_to_the_centre": [{"ligand": "Cl", "count": 2, "distances_Å": {"Ta–Cl": 2.307}, "bond_order": 0.93, "relaxed_force_constant_N_per_m": 237, "ligand's_intrinsic_charge_e": -0.37}, {"ligand": "Cl", "count": 1, "distances_Å": {"Ta–Cl": 2.287}, "bond_order": 1.03, "relaxed_force_constant_N_per_m": 259, "ligand's_intrinsic_charge_e": -0.32}, {"ligand": "NEt2", "count": 1, "distances_Å": {"Ta–N": 1.915}, "bond_order": 1.19, "relaxed_force_constant_N_per_m": 427, "ligand's_intrinsic_charge_e": -0.08}], "angles_degrees": {"Cl–Ta–Cl": [102, 128], "Cl–Ta–N": [101, 102, 124]}, "centre's_charge_e": {"intrinsic": 1.14, "Bader": 2.21}, "centre's_intrinsic_spin_population": 0.95, "dipole_moment_D": 4.42, "highest_filled_level_eV": -5.2, "orbital_gap_eV": 3.22, "zero_point_energy_kJ_per_mol": 374.0, "entropy_at_298_K_J_per_mol_K": 503, "strongest_harmonic_infrared_bands_[cm⁻¹,km/mol]": [[381, 146], [1243, 44], [3005, 47], [3032, 33], [3135, 57]], "atoms_Å": "Ta 0.000 0.000 0.000; Cl -1.839 -0.625 -1.245; Cl 1.875 1.132 -0.716; Cl -0.912 1.474 1.492; C 0.689 -1.590 2.949; C 1.032 -2.402 1.721; N 0.743 -1.694 0.494; C 1.181 -2.337 -0.740; C 0.460 -3.631 -1.060; H 1.253 -0.655 2.976; H -0.374 -1.343 2.979; H 0.930 -2.157 3.849; H 0.478 -3.348 1.737; H 2.098 -2.662 1.726; H 2.269 -2.476 -0.710; H 1.012 -1.629 -1.575; H -0.617 -3.469 -1.099; H 0.670 -4.395 -0.311; H 0.787 -4.015 -2.028"}}, {"species": "Cl", "name": "chlorine atom", "formula": "Cl", "smiles": "[Cl]", "spin": "doublet", "⟨S²⟩_in_ωB97M-V": 0.752}], "run_times": ["search over shapes, conformers and spins, with the learned potential OrbMol-v2, 2 runs (19 to 20 atoms): 72 to 228 s each on 4 vCPUs (AMD EPYC, Intel Xeon).", "PBE0-D3(BJ) relaxations and vibrations, in the DFT code (20 atoms): 522 s on 16 vCPUs (AMD EPYC).", "single points in four functionals, with PBE0's charges and bond orders, in the DFT code (20 atoms): 167 s on 16 vCPUs (AMD EPYC).", "PBE0-D3(BJ) relaxations and vibrations, in the DFT code (19 atoms): 2,693 s on 8 vCPUs (AMD EPYC).", "single points in four functionals, with PBE0's charges and bond orders, in the DFT code (19 atoms): 428 s on 8 vCPUs (AMD EPYC).", "PBE0-D3(BJ) relaxations and vibrations, in the DFT code (1 atoms): 5 s on 4 vCPUs (Intel Xeon).", "single points in four functionals, with PBE0's charges and bond orders, in the DFT code (1 atoms): 7 s on 4 vCPUs (Intel Xeon).", "PBE0 single points without and with spin–orbit coupling, in the DFT code, 2 runs (19 to 20 atoms): 48 to 183 s each on 8 vCPUs (AMD EPYC).", "CCSD(T) in a triple-zeta basis, and MP2 in a quadruple-zeta one, in the DFT code (20 atoms): 35 s on one H200.", "CCSD(T) in a triple-zeta basis, and MP2 in a quadruple-zeta one, in the DFT code (19 atoms): 96 s on one H100.", "PBE0 single points without and with spin–orbit coupling, in the DFT code (2 atoms): 3 s on 4 vCPUs (AMD EPYC).", "CCSD(T) in a triple-zeta basis, and MP2 in a quadruple-zeta one, in the DFT code (1 atoms): 4 s on 4 vCPUs (AMD EPYC).", "PBE0-D3(BJ) single points of the two unrelaxed fragments, in the DFT code (19 atoms): 53 s on 8 vCPUs (AMD EPYC)."]}